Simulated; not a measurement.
{"formula": "Ca2ZnWN4", "space_group": "Pmn2_1", "property": "Pockels effect", "method": {"name": "r²SCAN perturbation theory for χ⁽²⁾, the Raman tensors, the Born charges and the vibrations at Γ, in a clamped cell at 0 K and at low optical frequency", "program": "The DFT code, with our own scripts for combining those by Veithen, Gonze and Ghosez's formula", "known_error": "In our tests on ten bulk crystals with gaps over 1.5 eV in r²SCAN, a main entry was typically 16% from the measured one and 0.6 to 1.3 times it, but three or four times off against films of AlN and GaN, and other entries were rougher."}, "notes": ["r is in Voigt's notation, with x, y and z along a, b and c. Symmetry gives the entries that aren't listed, and all change sign in the inverted crystal.", "Each largest value is over all polarisations of the light and directions of the field. The field's sense, which isn't given, is the one that makes r positive, and its parts' signs follow that.", "A field E changes the refractive index n by −n³rE/2.", "The values leave out spin–orbit coupling.", "The remaining notes are on the crystal's structure and ground state.", "The gap in r²SCAN is typically 20 to 30% too narrow, by our tests."], "caution": "The crystal's structure or ground state is in some doubt; see the notes after the results.", "values": {"largest_r_pm_per_V": 1.98, "largest_n3r_pm_per_V": 23.8, "largest_n3r_over_the_permittivity_along_the_field_pm_per_V": 2.02, "of_the_largest_r": {"light_polarised": "along c", "field": "along c", "electrons_part_pm_per_V": 0.93, "ions_part_pm_per_V": 1.05, "clamped_permittivity_along_the_field": 11.8, "vibrations_that_give_most": [{"frequency_cm-1": 201, "part_pm_per_V": 0.89, "kinetic_energy": "72% on Ca and 24% on W"}, {"frequency_cm-1": 259, "part_pm_per_V": 0.41, "kinetic_energy": "58% on Ca, 17% on Zn, 15% on N and 10% on W"}, {"frequency_cm-1": 482, "part_pm_per_V": 0.21, "kinetic_energy": "94% on N"}]}, "r_pm_per_V": {"r33": 1.98, "r23": -1.0, "r42": -0.61, "r13": -0.49, "r51": -0.44}, "electrons_parts_pm_per_V": {"r33": 0.93, "r23": -0.64, "r42": -0.59, "r13": -0.35, "r51": -0.38}, "ions_parts_pm_per_V": {"r33": 1.05, "r23": -0.35, "r42": -0.02, "r13": -0.13, "r51": -0.06}, "refractive_indices_for_light_polarised": {"along a": 2.379, "along b": 2.191, "along c": 2.29}}, "structure": {"cell": {"a": 6.98, "b": 6.327, "c": 5.475}, "sites": [["Ca", "4b", 0.2477, 0.1827, 0], ["Zn", "2a", 0, 0.3376, 0.4849], ["W", "2a", 0, 0.6608, 0.9805], ["N", "2a", 0, 0.3963, 0.1231], ["N", "2a", 0, 0.6231, 0.6468], ["N", "4b", 0.2292, 0.8104, 0.0544]], "relaxed_in": "r²SCAN", "starting_structure": "a calculated one from the Alexandria database"}, "ground_state": {"method": "r²SCAN", "program": "dft", "energy_above_hull_meV_per_atom": 58, "magnetic_order": "none"}, "notes_on_the_results": {"notes": ["The electrons' response keeps r²SCAN's own gap, which is about 2.7 eV on its k-mesh, though a mesh can miss the band edges. The cell is clamped, as above its acoustic resonances, so the part that a piezoelectric strain adds is left out.", "The product n³r is largest for about the same light and field as r.", "The ratio of n³r to the clamped permittivity along the field is largest for about the same light and field as r.", "The remaining notes are on the crystal's structure and ground state.", "In a separate calculation of its elastic constants at 0 K, a strain lowered the structure's energy, so it came out mechanically unstable. These values are for it undistorted.", "The crystal lies 58 meV per atom above another structure of this formula, one from our own calculations in space group P2_1/m."]}, "run_times": {"this_property": ["r²SCAN DFPT Raman tensors and χ⁽²⁾ with their ground state (16 atoms, 80 k-points, further k-points of its own for the field's response): 1.9 min on 16 vCPUs (AMD EPYC).", "r²SCAN DFPT Γ-point phonons, permittivity and Born charges with their ground state (16 atoms, 72 k-points, further k-points of its own for the field's response): 29 s on 16 vCPUs (AMD EPYC).", "Together these used 38 vCPU-minutes."]}}